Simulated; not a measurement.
{"material": "amorphous SiO₂/largely crystalline HfO₂ with an oxide layer of 75% Ti and 25% V", "family": "dipole layers between amorphous silica and largely crystalline hafnia", "design": {"dopant": "V", "codopant": "Ti", "share": 75}, "added_cations_1e14_per_cm2": {"Ti": 5.44, "V": 1.81}, "method": "Learned potentials made this structure. NEP89 quenched the two films, and PET-MAD relaxed them, and then, with every mass set to 25 u, melted the middle of the stack at 5000 K, held it at 3200 K for 4.5 ps, cooled it to 1400 K in 9 ps and then to 100 K, and relaxed it. r²SCAN at 500 eV (PAW, Γ point, dipole correction) then relaxed it for up to 12 steps, towards 0.12 eV/Å. Atoms tagged 0 stayed where the potentials put them, and those tagged 2 moved as one body. The undoped stacks' and crystalline oxides' values were calculated beforehand in the DFT code, with the same PAW files. A threshold shift is the vacuum step of a blank, which is the same stack with a layer of HfO₂, less this stack's.", "check_against_measurements": "This method missed its check: for six elements, differences between mean shifts were 0.32 V off, where 0.25 was allowed and predicting no change gives 0.44. That supports a large change's direction, and not its size. The other quantities are unchecked. Measured with Ti alone, in other stacks: about +0.25 V for 1 nm of its oxide (Maeng et al., Applied Physics Letters 96, 082905, 2010). No measured shift was compared for V.", "limits": "There is no silicon channel, gate metal or fixed charge, and the layer was put at the interface by hand. The potentials have no explicit long-range electrostatics. PET-MAD's energies favour large dipoles more than r²SCAN's do, so it probably exaggerates differences between layers. The slab's free faces can set its gap. The melt's height is fixed by an assumed volume for each oxide, which the added thickness mostly repeats.", "note": "This is one small glass. Its step scatters from glass to glass by 0.6 to 1.2 V, depending on the layer, so only the mean of many is a prediction. A state's shares are as the DFT code divides it among the atoms, and another division would give other shares.", "zero_of_the_shifts": "The blank only adds HfO₂ to HfO₂, which should shift nothing, yet its vacuum step lies 0.26 ± 0.05 V from that of the stack with no layer, for an unknown cause. So the zero of these shifts is unsure by about that much, and those from the blank were mostly more negative than the measured ones. This layer's mean shift is negative from the blank and positive from the stack with no layer, so the calculation doesn't show which way it moves a threshold.", "threshold_shift_of_all_cells_V": {"mean": -0.18, "standard_error": 0.066, "cells": 126, "mean_from_the_stack_with_no_layer": 0.095}, "r2SCAN": {"vacuum_step_hafnia_less_silica_eV": -0.559, "slab_gap_eV": 1.687, "highest_filled_state_shares": {"O": 0.96, "Si": 0.0, "Hf": 0.04, "Ti": 0.0, "V": 0.0}, "lowest_empty_state_shares": {"O": 0.27, "Si": 0.01, "Hf": 0.03, "Ti": 0.01, "V": 0.69}, "threshold_shift_V": -0.457, "largest_force_left_eV_per_angstrom": 0.11, "dopants": {"Ti": {"effective_coordination_number": 4.07, "oxygen_bond_angstrom": 1.833, "share_of_its_oxygens_on_Si": 0.44, "share_of_its_oxygens_on_Hf": 0.48}, "V": {"effective_coordination_number": 3.98, "oxygen_bond_angstrom": 1.732, "share_of_its_oxygens_on_Si": 0.22, "share_of_its_oxygens_on_Hf": 0.78}}, "Si_O_Si_bridges": 41, "oxygens_on_one_Si": 14, "O_O_bonds": 0}, "structure_from_the_learned_potentials": {"cell_angstrom": [10.5, 10.5, 29.0], "elements": "O Si O O O Si Si Si Si O O Si O O O O Si O O O O O O Si O Si O O O O O Si O O O O Si O O Si O O Si O Si Si O O O Si Si Si Si O Si Si O Si O O O Si Si O O O O O O O O O O Hf O O O Hf Hf Hf O O O Hf O O O O Hf Hf Hf Hf O Hf Hf O O O O O Hf Hf O O O Hf Hf Hf O O O O O O O Hf O O O O O O O Hf O O Hf Hf Hf O O Hf O O O O Hf O O O O O O Hf O O O O O O O O Ti Ti Ti O O O O O O V V O Ti Ti Ti O O", "tags": "1001110111111100000110001101011101111010101110000101000111010000011100012222111221212111111121221122212122212222111211122112121221112211221122121111111111111111111111111", "positions_angstrom": [[4.554, 3.424, 10.41], [4.524, 10.298, 5.719], [1.972, 4.996, 6.265], [2.917, 10.179, 9.628], [1.547, 6.478, 12.164], [7.028, 3.748, 14.603], [3.104, 3.962, 6.835], [9.031, 9.338, 13.595], [5.614, 10.423, 11.087], [0.866, 8.415, 10.083], [8.194, 7.992, 13.314], [1.705, 9.708, 10.585], [7.445, 2.653, 15.751], [0.132, 4.636, 10.444], [4.598, 0.019, 7.357], [3.506, 0.895, 5.056], [0.924, 6.164, 6.73], [7.426, 4.479, 6.112], [9.435, 8.549, 8.429], [4.541, 5.087, 12.388], [6.46, 9.462, 12.069], [1.912, 10.171, 6.66], [0.801, 6.593, 8.299], [9.848, 1.529, 6.063], [2.899, 7.876, 14.209], [6.631, 8.086, 12.899], [3.828, 8.836, 5.495], [0.074, 4.521, 12.993], [4.62, 3.964, 6.168], [4.91, 6.666, 16.25], [4.894, 5.964, 9.895], [10.347, 7.517, 9.226], [3.237, 8.404, 8.013], [7.936, 4.324, 10.83], [6.396, 6.84, 11.904], [1.704, 2.832, 17.63], [3.871, 3.704, 11.887], [7.57, 10.186, 7.312], [2.296, 3.954, 11.65], [2.565, 8.672, 6.539], [0.749, 0.518, 10.668], [9.697, 3.078, 6.47], [1.033, 4.944, 11.77], [4.209, 0.228, 11.84], [4.939, 6.35, 11.464], [2.15, 1.126, 5.939], [9.974, 0.565, 7.376], [9.91, 5.659, 6.346], [6.497, 2.114, 6.699], [4.712, 4.517, 9.195], [7.138, 0.727, 6.129], [9.673, 0.546, 11.016], [8.919, 4.444, 6.818], [8.658, 4.427, 8.436], [4.135, 9.626, 8.642], [9.108, 4.98, 9.918], [5.387, 9.598, 9.671], [2.526, 7.727, 12.607], [6.092, 4.233, 8.314], [2.022, 9.217, 12.133], [2.488, 2.455, 6.835], [8.942, 10.105, 8.194], [6.124, 3.7, 6.771], [1.508, 7.546, 6.056], [8.492, 1.073, 5.284], [9.22, 6.608, 9.969], [8.798, 0.187, 9.696], [9.478, 9.985, 12.213], [3.309, 4.565, 8.3], [6.03, 0.002, 5.183], [0.724, 1.404, 5.206], [5.629, 4.406, 15.001], [3.605, 2.714, 22.126], [5.355, 3.831, 22.408], [0.108, 5.241, 21.926], [5.348, 5.202, 23.876], [8.269, 7.334, 16.1], [6.695, 2.626, 17.76], [7.146, 7.801, 19.913], [7.108, 1.248, 23.517], [7.106, 10.492, 21.935], [7.876, 10.366, 14.316], [1.854, 10.452, 23.889], [1.038, 1.796, 15.826], [7.103, 7.965, 22.118], [5.212, 7.41, 20.212], [9.604, 1.393, 15.408], [6.767, 9.602, 19.068], [10.09, 8.067, 16.355], [3.687, 2.877, 18.93], [0.325, 2.779, 19.438], [3.821, 5.951, 19.987], [3.594, 5.242, 21.926], [1.382, 5.055, 17.022], [8.859, 3.83, 22.41], [8.852, 5.205, 23.878], [0.309, 0.819, 19.154], [7.311, 4.494, 18.074], [8.861, 10.452, 23.887], [5.356, 10.453, 23.89], [5.353, 9.083, 22.418], [1.902, 9.978, 18.351], [3.602, 10.49, 21.934], [3.593, 9.184, 17.263], [0.108, 2.715, 22.128], [3.599, 6.493, 23.511], [1.856, 3.832, 22.414], [8.965, 10.392, 18.833], [0.107, 10.493, 21.93], [0.102, 7.967, 22.121], [5.359, 2.395, 23.937], [1.848, 7.645, 23.941], [9.047, 3.562, 20.283], [6.001, 8.945, 16.584], [5.511, 1.696, 19.075], [3.607, 1.246, 23.517], [0.212, 3.748, 15.724], [1.169, 0.005, 16.587], [1.691, 8.974, 20.119], [1.858, 2.395, 23.944], [5.353, 7.643, 23.939], [8.622, 9.988, 16.829], [10.33, 8.936, 18.245], [7.1, 6.496, 23.506], [4.727, 3.25, 17.2], [7.098, 5.241, 21.922], [5.189, 10.379, 18.052], [8.854, 9.083, 22.414], [0.108, 1.244, 23.518], [0.854, 6.896, 17.764], [1.934, 1.432, 14.13], [0.394, 7.47, 19.774], [7.11, 2.716, 22.123], [8.849, 7.645, 23.938], [6.445, 1.308, 10.869], [1.907, 6.33, 20.164], [1.851, 9.083, 22.414], [3.601, 7.966, 22.127], [4.804, 4.147, 20.076], [2.013, 3.358, 20.21], [1.852, 5.203, 23.888], [8.857, 2.396, 23.944], [8.438, 1.763, 18.336], [0.101, 6.497, 23.511], [10.295, 4.459, 18.293], [4.204, 10.314, 14.7], [0.291, 6.315, 15.459], [6.996, 2.962, 13.193], [10.214, 9.03, 14.618], [8.166, 4.894, 14.586], [4.148, 2.576, 12.999], [3.897, 7.548, 11.752], [8.7, 4.862, 19.086], [3.519, 0.91, 13.389], [9.966, 4.937, 14.602], [8.869, 8.993, 20.333], [3.302, 0.811, 18.738], [6.329, 0.824, 16.734], [6.746, 6.978, 18.121], [3.254, 5.137, 18.091], [9.16, 1.978, 11.538], [6.546, 7.381, 16.523], [8.082, 0.762, 15.758], [5.698, 8.015, 14.225], [4.213, 8.606, 15.294], [4.348, 4.842, 16.241], [7.501, 2.676, 11.506], [8.875, 6.574, 19.714], [2.755, 4.78, 15.532]]}, "structure_after_r2SCAN": {"cell_angstrom": [10.5, 10.5, 29.0], "elements": "O Si O O O Si Si Si Si O O Si O O O O Si O O O O O O Si O Si O O O O O Si O O O O Si O O Si O O Si O Si Si O O O Si Si Si Si O Si Si O Si O O O Si Si O O O O O O O O O O Hf O O O Hf Hf Hf O O O Hf O O O O Hf Hf Hf Hf O Hf Hf O O O O O Hf Hf O O O Hf Hf Hf O O O O O O O Hf O O O O O O O Hf O O Hf Hf Hf O O Hf O O O O Hf O O O O O O Hf O O O O O O O O Ti Ti Ti O O O O O O V V O Ti Ti Ti O O", "tags": "1001110111111100000110001101011101111010101110000101000111010000011100012222111221212111111121221122212122212222111211122112121221112211221122121111111111111111111111111", "positions_angstrom": [[4.551, 3.432, 10.395], [4.524, 10.298, 5.719], [1.972, 4.996, 6.265], [2.939, 10.203, 9.625], [1.557, 6.488, 12.137], [7.087, 3.6, 14.592], [3.104, 3.962, 6.835], [9.108, 9.25, 13.571], [5.689, 10.426, 11.031], [0.889, 8.433, 10.052], [8.216, 7.937, 13.295], [1.727, 9.716, 10.576], [7.519, 2.496, 15.724], [0.178, 4.632, 10.414], [4.598, 0.019, 7.357], [3.506, 0.895, 5.056], [0.924, 6.164, 6.73], [7.426, 4.479, 6.112], [9.435, 8.549, 8.429], [4.59, 5.104, 12.365], [6.646, 9.496, 11.943], [1.912, 10.171, 6.66], [0.801, 6.593, 8.299], [9.848, 1.529, 6.063], [2.93, 7.871, 14.18], [6.687, 8.117, 12.787], [3.828, 8.836, 5.495], [0.07, 4.525, 12.956], [4.62, 3.964, 6.168], [5.064, 6.509, 16.037], [4.884, 5.973, 9.861], [10.357, 7.526, 9.226], [3.237, 8.404, 8.013], [7.994, 4.308, 10.844], [6.426, 6.874, 11.798], [1.835, 2.729, 17.591], [3.904, 3.72, 11.883], [7.57, 10.186, 7.312], [2.324, 3.966, 11.682], [2.565, 8.672, 6.539], [0.773, 0.527, 10.648], [9.697, 3.078, 6.47], [1.056, 4.952, 11.758], [4.316, 0.162, 11.866], [4.957, 6.366, 11.424], [2.15, 1.126, 5.939], [9.974, 0.565, 7.376], [9.91, 5.659, 6.346], [6.497, 2.114, 6.699], [4.712, 4.519, 9.184], [7.138, 0.727, 6.129], [9.704, 0.496, 11.02], [8.919, 4.444, 6.818], [8.658, 4.427, 8.436], [4.135, 9.626, 8.642], [9.143, 4.975, 9.913], [5.403, 9.576, 9.644], [2.551, 7.727, 12.586], [6.092, 4.233, 8.314], [2.047, 9.214, 12.109], [2.488, 2.455, 6.835], [8.942, 10.105, 8.194], [6.124, 3.7, 6.771], [1.508, 7.546, 6.056], [8.492, 1.073, 5.284], [9.25, 6.604, 9.982], [8.813, 0.169, 9.703], [9.567, 9.887, 12.184], [3.309, 4.565, 8.3], [6.03, 0.002, 5.183], [0.724, 1.404, 5.206], [5.651, 4.171, 14.97], [3.693, 2.605, 22.076], [5.443, 3.722, 22.357], [0.196, 5.132, 21.875], [5.437, 5.093, 23.826], [8.359, 7.179, 16.198], [6.761, 2.481, 17.741], [7.229, 7.655, 19.898], [7.196, 1.139, 23.467], [7.194, 10.382, 21.885], [7.997, 10.314, 14.293], [1.942, 10.342, 23.839], [1.16, 1.702, 15.812], [7.191, 7.856, 22.068], [5.294, 7.292, 20.23], [9.719, 1.272, 15.5], [6.853, 9.431, 19.027], [10.172, 7.951, 16.349], [3.771, 2.712, 18.923], [0.41, 2.654, 19.416], [3.91, 5.841, 19.942], [3.682, 5.133, 21.876], [1.473, 4.952, 16.988], [8.947, 3.72, 22.36], [8.94, 5.095, 23.827], [0.402, 0.711, 19.086], [7.432, 4.353, 17.956], [8.949, 10.343, 23.837], [5.444, 10.343, 23.84], [5.441, 8.973, 22.367], [2.005, 9.833, 18.308], [3.69, 10.381, 21.883], [3.683, 9.031, 17.228], [0.196, 2.606, 22.078], [3.687, 6.384, 23.461], [1.944, 3.723, 22.364], [9.069, 10.255, 18.802], [0.195, 10.383, 21.879], [0.19, 7.857, 22.071], [5.447, 2.286, 23.886], [1.936, 7.536, 23.89], [9.125, 3.446, 20.225], [6.069, 8.795, 16.523], [5.597, 1.537, 19.066], [3.695, 1.136, 23.467], [0.307, 3.635, 15.668], [1.303, -0.098, 16.54], [1.785, 8.845, 20.087], [1.946, 2.285, 23.894], [5.441, 7.533, 23.889], [8.698, 9.82, 16.816], [10.457, 8.831, 18.219], [7.188, 6.386, 23.456], [4.792, 3.105, 17.195], [7.186, 5.132, 21.871], [5.282, 10.225, 18.035], [8.942, 8.974, 22.363], [0.196, 1.134, 23.467], [0.927, 6.775, 17.746], [2.025, 1.379, 14.088], [0.476, 7.352, 19.758], [7.198, 2.607, 22.073], [8.937, 7.536, 23.888], [6.458, 1.335, 10.762], [1.995, 6.207, 20.111], [1.939, 8.974, 22.364], [3.689, 7.856, 22.077], [4.886, 4.03, 20.012], [2.095, 3.248, 20.166], [1.94, 5.094, 23.837], [8.945, 2.286, 23.894], [8.499, 1.61, 18.308], [0.19, 6.388, 23.46], [10.396, 4.304, 18.23], [4.273, 10.347, 14.763], [0.357, 6.197, 15.452], [7.063, 2.844, 13.167], [10.273, 8.889, 14.592], [8.19, 4.779, 14.616], [4.213, 2.574, 12.962], [3.905, 7.55, 11.704], [8.796, 4.726, 19.0], [3.628, 0.9, 13.391], [10.004, 4.839, 14.604], [8.968, 8.847, 20.284], [3.385, 0.668, 18.717], [6.43, 0.676, 16.731], [6.649, 6.789, 18.138], [3.362, 5.096, 18.001], [9.189, 1.913, 11.577], [6.611, 7.22, 16.543], [8.184, 0.643, 15.775], [5.67, 8.12, 14.042], [4.301, 8.596, 15.222], [4.412, 4.704, 16.216], [7.55, 2.641, 11.47], [8.942, 6.448, 19.606], [2.832, 4.632, 15.483]]}, "run_times": ["melt and quench of 2 cells with the learned potential PET-MAD, 64 runs (169 atoms): 1,965 to 6,290 s each on 4 vCPUs (AMD EPYC, Intel Xeon).", "r²SCAN relaxation, 128 runs (169 atoms): 113 to 1,026 s each on 16 vCPUs (AMD EPYC, Intel Xeon).", "HSE06 single point, 4 runs (169 atoms): 698 to 1,092 s each on 16 vCPUs (AMD EPYC, Intel Xeon)."]}